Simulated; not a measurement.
{"formula": "Y6RhIr5", "space_group": "Cmmm", "property": "orbital make-up of the electronic states", "method": {"name": "r²SCAN, with Löwdin's projections of the states", "program": "our DFT code", "known_error": "In our tests on 61 crystals, our DFT code and VASP agreed within 0.05 eV on a centre and 1 point on a share nine times in ten, but another choice of orbitals often changes a share by 10 to 60% of itself, and typically moves a centre by 0.1 eV, or by 0.3 for an early metal's d and 0.7 for a metal's p."}, "notes": ["Our DFT code projects the states on free atoms' orbitals, made orthogonal by Löwdin's method, and our own script averages over energy, so counts and shares are approximate.", "A shell's centre is the mean energy of the middle 80% of its filled states, over all its element's atoms, and its marks are the means around their 10% and 90% points. Its count includes its share of the bonds, so a formally empty shell has one too.", "Energies are from the Fermi level, and states are counted down to −12 eV, or −17 for Y 4d. A shell may have gaps between its marks, so its centre is a mean and needn't be a level. Weight in a distant band can pull a mark far out, and the centre too.", "Densities of states are of both spins, and are converged to about 5%, except beside narrow peaks and in dips. Those at the Fermi level are averaged over about 0.1 eV, so beside a steep edge they take in its tail.", "The rest of the states lies in shells that aren't named, such as most elements' outer s, or in no orbital, as between the atoms. Most metals' empty p shells aren't projected on, so their neighbours' counts and shares take in part of that weight.", "The d shell of Y is wide enough to take in part of the neighbours' states, so its weight in the filled states and at the Fermi level can be too high.", "These states are calculated without spin–orbit coupling, which would split Ir 5d."], "caution": "The crystal's structure or ground state is in some doubt; see the notes after the results.", "structure": {"cell": {"a": 4.818, "b": 14.461, "c": 6.87}, "sites": [["Y", "4k", 0, 0, 0.2505], ["Y", "8n", 0, 0.3331, 0.2499], ["Rh", "2b", 0.5, 0, 0], ["Ir", "2c", 0.5, 0, 0.5], ["Ir", "4i", 0, 0.1659, 0], ["Ir", "4j", 0, 0.1669, 0.5]], "relaxed_in": "r²SCAN", "starting_structure": "a calculated one from the Alexandria database"}, "values": {"filled_shells": {"Y 4d": {"electrons_per_atom": 2.1, "centre_eV": -2.82, "lower_mark_eV": -4.4, "upper_mark_eV": -1.0}, "Rh 4d": {"electrons_per_atom": 8.4, "centre_eV": -2.36, "lower_mark_eV": -3.5, "upper_mark_eV": -1.3}, "Ir 5d": {"electrons_per_atom": 8.1, "centre_eV": -2.58, "lower_mark_eV": -3.7, "upper_mark_eV": -1.4}}, "states_at_the_fermi_level_per_eV_per_atom": 0.28, "mean_states_per_eV_per_atom_in_ranges_from_the_fermi_level": {"−1.5 to 0 eV": 0.46, "−0.3 to 0 eV": 0.22, "0 to 0.3 eV": 0.38, "0 to 1.5 eV": 0.55}, "shares_at_the_fermi_level_percent": {"Ir 5d": 44, "Y 4d": 24, "Rh 4d": 13, "the rest": 19}, "states_at_the_fermi_level_per_eV_per_atom_of_its_element": {"Y 4d": 0.13, "Rh 4d": 0.45, "Ir 5d": 0.29}}, "ground_state": {"method": "r²SCAN", "program": "our DFT code", "energy_above_hull_meV_per_atom": 1, "magnetic_order": "antiferromagnetic", "kind_of_order_is_decided_in_this_method": false}, "notes_on_the_results": {"notes": ["Within 1.5 eV of the Fermi level the density of states, per eV and atom and averaged over about 0.1 eV, is highest (1.16) at the lower end of that range. Within 1.5 eV of the Fermi level it is lowest (0.20) at −0.10 eV.", "The remaining notes are on the crystal's structure and ground state.", "The magnetic order is undecided, since the lowest states are too close to rank with confidence. DFT often gives a metal weak moments that the real one lacks, so this one's may not be real.", "In its magnetic order, a distortion strains the crystal by up to 0.5%, which is averaged out in the structure that is given."]}, "run_times": {"this_property": ["Our DFT code, r²SCAN single point with density of states (24 atoms, 100 k-points, 630-point k-mesh for the density of states, spin-polarised): 3.6 min on 16 vCPUs (AMD EPYC)."]}}